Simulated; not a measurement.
{"series": "Responses to fields and strains: Wurtzites with 1 In on cation sites, in a cell of 48 formula units, stress-free", "what_changes": "the host", "about": "These values are gathered from the members' own records, and the series may have further members that aren't given here. A pair of members is compared in the methods that have both. The methods disagree on it if two put it in opposite orders, each by more than any stated margin, and it's otherwise too close to tell if one is within that margin. Signs are counted likewise. A percentage is null where the mean size is within the margin. Agreement between methods doesn't show that they're right.", "quantities": [{"quantity": "the wurtzite phase's static permittivity along c", "methods_and_checks": [{"for": ["Al0.75Sc0.25N", "Al0.67Sc0.33N", "Al0.83Sc0.17N"], "about": "DFT, for one domain at 0 K, from structures that the learned potential PET-MAD proposed. Each functional has its own relaxations. Against measurements, the static permittivity of stress-free cells in r²SCAN+rVV10 had errors of −35 to +15% (9 values) in AlN and its alloys."}, {"for": ["Ga0.75Sc0.25N"], "about": "DFT, for one domain at 0 K, from structures that the learned potential PET-MAD proposed. Each functional has its own relaxations. Against measurements, the static permittivity of stress-free cells in r²SCAN+rVV10 had errors of +0 to +1% (2 values) in GaN."}], "members": [{"member": "Al0.75Sc0.25N", "r²SCAN+rVV10": 11.94, "r²SCAN": 11.96, "PBEsol": 12.75, "LDA": 12.51, "HSE06": 11.82}, {"member": "Al0.67Sc0.33N", "r²SCAN+rVV10": 12.93, "r²SCAN": 12.89, "PBEsol": 13.9, "LDA": 13.74, "HSE06": 12.75}, {"member": "Al0.83Sc0.17N", "r²SCAN+rVV10": 10.85, "r²SCAN": 10.88, "PBEsol": 11.57, "LDA": 11.32, "HSE06": 10.77}, {"member": "Ga0.75Sc0.25N", "r²SCAN+rVV10": 12.54, "r²SCAN": 12.6, "PBEsol": 13.25, "LDA": 12.86, "HSE06": 12.15}], "agreement": {"margin": 0.05, "all methods": {"on_each_member's_sign": {"agree": 4, "disagree": 0}, "on_each_pair's_order": {"agree": 6, "disagree": 0}}, "r²SCAN against r²SCAN+rVV10": {"on_each_member's_sign": {"agree": 4, "disagree": 0}, "on_each_pair's_order": {"agree": 6, "disagree": 0}, "mean_difference": 0.0175, "mean_absolute_difference_as_percent_of_the_mean_size": 0.3, "mean_absolute_difference_in_changes_between_members_as_percent_of_their_mean_size": 4.5}, "PBEsol against r²SCAN+rVV10": {"on_each_member's_sign": {"agree": 4, "disagree": 0}, "on_each_pair's_order": {"agree": 6, "disagree": 0}, "mean_difference": 0.803, "mean_absolute_difference_as_percent_of_the_mean_size": 6.7, "mean_absolute_difference_in_changes_between_members_as_percent_of_their_mean_size": 12.7}, "LDA against r²SCAN+rVV10": {"on_each_member's_sign": {"agree": 4, "disagree": 0}, "on_each_pair's_order": {"agree": 6, "disagree": 0}, "mean_difference": 0.543, "mean_absolute_difference_as_percent_of_the_mean_size": 4.5, "mean_absolute_difference_in_changes_between_members_as_percent_of_their_mean_size": 23.0}, "HSE06 against r²SCAN+rVV10": {"on_each_member's_sign": {"agree": 4, "disagree": 0}, "on_each_pair's_order": {"agree": 6, "disagree": 0}, "mean_difference": -0.192, "mean_absolute_difference_as_percent_of_the_mean_size": 1.6, "mean_absolute_difference_in_changes_between_members_as_percent_of_their_mean_size": 14.5}}}, {"quantity": "the wurtzite phase's e33, in C/m²", "methods_and_checks": [{"for": ["Al0.75Sc0.25N", "Al0.67Sc0.33N", "Al0.83Sc0.17N"], "about": "DFT, for one domain at 0 K, from structures that the learned potential PET-MAD proposed. Each functional has its own relaxations. Against measurements, the constants e of stress-free cells in r²SCAN+rVV10 had errors of −13 to +24% (14 values) in AlN and its alloys."}, {"for": ["Ga0.75Sc0.25N"], "about": "DFT, for one domain at 0 K, from structures that the learned potential PET-MAD proposed. Each functional has its own relaxations. This quantity wasn't checked against measurements in GaN."}], "members": [{"member": "Al0.75Sc0.25N", "r²SCAN+rVV10": 2.16, "r²SCAN": 2.09, "PBEsol": 2.27, "LDA": 2.38, "HSE06": 2.18}, {"member": "Al0.67Sc0.33N", "r²SCAN+rVV10": 2.5, "r²SCAN": 2.39, "PBEsol": 2.64, "LDA": 2.81, "HSE06": 2.49}, {"member": "Al0.83Sc0.17N", "r²SCAN+rVV10": 1.89, "r²SCAN": 1.83, "PBEsol": 1.97, "LDA": 2.06, "HSE06": 1.91}, {"member": "Ga0.75Sc0.25N", "r²SCAN+rVV10": 1.51, "r²SCAN": 1.42, "PBEsol": 1.47, "LDA": 1.57, "HSE06": 1.44}], "agreement": {"margin": 0.015, "all methods": {"on_each_member's_sign": {"agree": 4, "disagree": 0}, "on_each_pair's_order": {"agree": 6, "disagree": 0}}, "r²SCAN against r²SCAN+rVV10": {"on_each_member's_sign": {"agree": 4, "disagree": 0}, "on_each_pair's_order": {"agree": 6, "disagree": 0}, "mean_difference": -0.0825, "mean_absolute_difference_as_percent_of_the_mean_size": 4.1, "mean_absolute_difference_in_changes_between_members_as_percent_of_their_mean_size": 5.2}, "PBEsol against r²SCAN+rVV10": {"on_each_member's_sign": {"agree": 4, "disagree": 0}, "on_each_pair's_order": {"agree": 6, "disagree": 0}, "mean_difference": 0.0725, "mean_absolute_difference_as_percent_of_the_mean_size": 4.6, "mean_absolute_difference_in_changes_between_members_as_percent_of_their_mean_size": 17.6}, "LDA against r²SCAN+rVV10": {"on_each_member's_sign": {"agree": 4, "disagree": 0}, "on_each_pair's_order": {"agree": 6, "disagree": 0}, "mean_difference": 0.19, "mean_absolute_difference_as_percent_of_the_mean_size": 9.4, "mean_absolute_difference_in_changes_between_members_as_percent_of_their_mean_size": 24.7}, "HSE06 against r²SCAN+rVV10": {"on_each_member's_sign": {"agree": 4, "disagree": 0}, "on_each_pair's_order": {"agree": 6, "disagree": 0}, "mean_difference": -0.01, "mean_absolute_difference_as_percent_of_the_mean_size": 1.5, "mean_absolute_difference_in_changes_between_members_as_percent_of_their_mean_size": 9.3}}}, {"quantity": "the wurtzite phase's d33 with its plane clamped, in pm/V", "methods_and_checks": [{"for": ["Al0.75Sc0.25N", "Al0.67Sc0.33N", "Al0.83Sc0.17N"], "about": "DFT, for one domain at 0 K, from structures that the learned potential PET-MAD proposed. Each functional has its own relaxations. Against measurements, the constants d of stress-free cells in r²SCAN+rVV10 had errors of −22 to +28% (9 values) in AlN and its alloys."}, {"for": ["Ga0.75Sc0.25N"], "about": "DFT, for one domain at 0 K, from structures that the learned potential PET-MAD proposed. Each functional has its own relaxations. This quantity wasn't checked against measurements in GaN."}], "members": [{"member": "Al0.75Sc0.25N", "r²SCAN+rVV10": 8.57, "r²SCAN": 8.22, "PBEsol": 9.89, "LDA": 10.1, "HSE06": 8.69}, {"member": "Al0.67Sc0.33N", "r²SCAN+rVV10": 11.97, "r²SCAN": 11.23, "PBEsol": 14.21, "LDA": 15.0, "HSE06": 12.0}, {"member": "Al0.83Sc0.17N", "r²SCAN+rVV10": 6.54, "r²SCAN": 6.3, "PBEsol": 7.44, "LDA": 7.53, "HSE06": 6.66}, {"member": "Ga0.75Sc0.25N", "r²SCAN+rVV10": 5.64, "r²SCAN": 5.31, "PBEsol": 5.77, "LDA": 5.85, "HSE06": 5.31}], "agreement": {"margin": 0.05, "all methods": {"on_each_member's_sign": {"agree": 4, "disagree": 0}, "on_each_pair's_order": {"agree": 6, "disagree": 0}}, "r²SCAN against r²SCAN+rVV10": {"on_each_member's_sign": {"agree": 4, "disagree": 0}, "on_each_pair's_order": {"agree": 6, "disagree": 0}, "mean_difference": -0.415, "mean_absolute_difference_as_percent_of_the_mean_size": 5.1, "mean_absolute_difference_in_changes_between_members_as_percent_of_their_mean_size": 7.2}, "PBEsol against r²SCAN+rVV10": {"on_each_member's_sign": {"agree": 4, "disagree": 0}, "on_each_pair's_order": {"agree": 6, "disagree": 0}, "mean_difference": 1.15, "mean_absolute_difference_as_percent_of_the_mean_size": 14.0, "mean_absolute_difference_in_changes_between_members_as_percent_of_their_mean_size": 32.1}, "LDA against r²SCAN+rVV10": {"on_each_member's_sign": {"agree": 4, "disagree": 0}, "on_each_pair's_order": {"agree": 6, "disagree": 0}, "mean_difference": 1.44, "mean_absolute_difference_as_percent_of_the_mean_size": 17.6, "mean_absolute_difference_in_changes_between_members_as_percent_of_their_mean_size": 42.8}, "HSE06 against r²SCAN+rVV10": {"on_each_member's_sign": {"agree": 4, "disagree": 0}, "on_each_pair's_order": {"agree": 6, "disagree": 0}, "mean_difference": -0.015, "mean_absolute_difference_as_percent_of_the_mean_size": 1.8, "mean_absolute_difference_in_changes_between_members_as_percent_of_their_mean_size": 6.9}}}, {"quantity": "the wurtzite phase's thickness coupling kt², in %", "methods_and_checks": [{"for": ["Al0.75Sc0.25N", "Al0.67Sc0.33N", "Al0.83Sc0.17N"], "about": "DFT, for one domain at 0 K, from structures that the learned potential PET-MAD proposed. Each functional has its own relaxations. Against measurements, the coupling of stress-free cells in r²SCAN+rVV10 had errors of −4 to +94% (7 values) in AlN and its alloys."}, {"for": ["Ga0.75Sc0.25N"], "about": "DFT, for one domain at 0 K, from structures that the learned potential PET-MAD proposed. Each functional has its own relaxations. This quantity wasn't checked against measurements in GaN."}], "members": [{"member": "Al0.75Sc0.25N", "r²SCAN+rVV10": 14.9, "r²SCAN": 13.9, "PBEsol": 16.6, "LDA": 17.8, "HSE06": 15.3}, {"member": "Al0.67Sc0.33N", "r²SCAN+rVV10": 20.7, "r²SCAN": 19.0, "PBEsol": 23.4, "LDA": 25.7, "HSE06": 20.9}, {"member": "Al0.83Sc0.17N", "r²SCAN+rVV10": 11.4, "r²SCAN": 10.7, "PBEsol": 12.5, "LDA": 13.4, "HSE06": 11.8}, {"member": "Ga0.75Sc0.25N", "r²SCAN+rVV10": 7.1, "r²SCAN": 6.3, "PBEsol": 6.7, "LDA": 7.4, "HSE06": 6.7}], "agreement": {"margin": 0.15, "all methods": {"on_each_member's_sign": {"agree": 4, "disagree": 0}, "on_each_pair's_order": {"agree": 6, "disagree": 0}}, "r²SCAN against r²SCAN+rVV10": {"on_each_member's_sign": {"agree": 4, "disagree": 0}, "on_each_pair's_order": {"agree": 6, "disagree": 0}, "mean_difference": -1.05, "mean_absolute_difference_as_percent_of_the_mean_size": 7.8, "mean_absolute_difference_in_changes_between_members_as_percent_of_their_mean_size": 7.2}, "PBEsol against r²SCAN+rVV10": {"on_each_member's_sign": {"agree": 4, "disagree": 0}, "on_each_pair's_order": {"agree": 6, "disagree": 0}, "mean_difference": 1.28, "mean_absolute_difference_as_percent_of_the_mean_size": 10.9, "mean_absolute_difference_in_changes_between_members_as_percent_of_their_mean_size": 22.3}, "LDA against r²SCAN+rVV10": {"on_each_member's_sign": {"agree": 4, "disagree": 0}, "on_each_pair's_order": {"agree": 6, "disagree": 0}, "mean_difference": 2.55, "mean_absolute_difference_as_percent_of_the_mean_size": 18.9, "mean_absolute_difference_in_changes_between_members_as_percent_of_their_mean_size": 33.9}, "HSE06 against r²SCAN+rVV10": {"on_each_member's_sign": {"agree": 4, "disagree": 0}, "on_each_pair's_order": {"agree": 6, "disagree": 0}, "mean_difference": 0.15, "mean_absolute_difference_as_percent_of_the_mean_size": 2.6, "mean_absolute_difference_in_changes_between_members_as_percent_of_their_mean_size": 5.9}}}, {"quantity": "the wurtzite phase's C33, in GPa", "methods_and_checks": [{"for": ["Al0.75Sc0.25N", "Al0.67Sc0.33N", "Al0.83Sc0.17N"], "about": "DFT, for one domain at 0 K, from structures that the learned potential PET-MAD proposed. Each functional has its own relaxations. Against measurements, the stiffness of stress-free cells in r²SCAN+rVV10 had errors of −16 to +14% (19 values) in AlN and its alloys."}, {"for": ["Ga0.75Sc0.25N"], "about": "DFT, for one domain at 0 K, from structures that the learned potential PET-MAD proposed. Each functional has its own relaxations. Against measurements, the stiffness of stress-free cells in r²SCAN+rVV10 had errors of −2 to +5% (5 values) in GaN."}], "members": [{"member": "Al0.75Sc0.25N", "r²SCAN+rVV10": 252.0, "r²SCAN": 254.0, "PBEsol": 229.0, "LDA": 236.0, "HSE06": 251.0}, {"member": "Al0.67Sc0.33N", "r²SCAN+rVV10": 208.0, "r²SCAN": 212.0, "PBEsol": 186.0, "LDA": 188.0, "HSE06": 208.0}, {"member": "Al0.83Sc0.17N", "r²SCAN+rVV10": 289.0, "r²SCAN": 290.0, "PBEsol": 265.0, "LDA": 274.0, "HSE06": 287.0}, {"member": "Ga0.75Sc0.25N", "r²SCAN+rVV10": 268.0, "r²SCAN": 268.0, "PBEsol": 254.0, "LDA": 268.0, "HSE06": 272.0}], "agreement": {"margin": 1.5, "all methods": {"on_each_member's_sign": {"agree": 4, "disagree": 0}, "on_each_pair's_order": {"agree": 6, "disagree": 0}}, "r²SCAN against r²SCAN+rVV10": {"on_each_member's_sign": {"agree": 4, "disagree": 0}, "on_each_pair's_order": {"agree": 6, "disagree": 0}, "mean_difference": 1.75, "mean_absolute_difference_as_percent_of_the_mean_size": 0.7, "mean_absolute_difference_in_changes_between_members_as_percent_of_their_mean_size": 5.0}, "PBEsol against r²SCAN+rVV10": {"on_each_member's_sign": {"agree": 4, "disagree": 0}, "on_each_pair's_order": {"agree": 6, "disagree": 0}, "mean_difference": -20.8, "mean_absolute_difference_as_percent_of_the_mean_size": 8.2, "mean_absolute_difference_in_changes_between_members_as_percent_of_their_mean_size": 12.0}, "LDA against r²SCAN+rVV10": {"on_each_member's_sign": {"agree": 4, "disagree": 0}, "on_each_pair's_order": {"agree": 6, "disagree": 0}, "mean_difference": -12.8, "mean_absolute_difference_as_percent_of_the_mean_size": 5.0, "mean_absolute_difference_in_changes_between_members_as_percent_of_their_mean_size": 23.6}, "HSE06 against r²SCAN+rVV10": {"on_each_member's_sign": {"agree": 4, "disagree": 0}, "on_each_pair's_order": {"agree": 6, "disagree": 0}, "mean_difference": 0.25, "mean_absolute_difference_as_percent_of_the_mean_size": 0.7, "mean_absolute_difference_in_changes_between_members_as_percent_of_their_mean_size": 7.3}}}]}